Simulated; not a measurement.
{"formula": "Cu3NbTeSe3", "space_group": "R3m", "property": "spin–orbit splittings at the band edges", "method": {"name": "r²SCAN with spin–orbit coupling", "program": "dft", "known_error": "In our tests on 11 semiconductors with no atom heavier than tellurium, r²SCAN's split-off energies were typically 5% under the measured ones (in Carrier and Wei, arXiv:cond-mat/0403409), while its gaps are usually too narrow, and its spin splittings have had only one test against measurement (Sakano et al., arXiv:1205.3005)."}, "notes": ["The bands, and so the gap, were made self-consistent with spin–orbit coupling, with no atom moved.", "Coordinates of k are in the reciprocal axes of the conventional cell.", "The remaining notes are on the crystal's structure and ground state.", "r²SCAN puts Cu's and Ag's filled d levels too high, so such a compound's gap is typically 0.6 to 1.1 eV too narrow, and can close."], "caution": "Some of these results are doubtful; see the notes after them.", "structure": {"cell": {"a": 8.19, "c": 9.767}, "sites": [["Cu", "9b", 0.165, 0.835, 0], ["Nb", "3a", 0, 0, 0.1674], ["Te", "3a", 0, 0, 0.4388], ["Se", "9b", 0.1711, 0.8289, 0.7498]], "relaxed_in": "r²SCAN", "starting_structure": "a calculated one from the Open Quantum Materials Database"}, "values": {"r²SCAN_gap_without_the_coupling_eV": 1.35, "r²SCAN_gap_with_the_coupling_eV": 1.29, "valence_top_at": "zone-boundary point k = (0, 1, 0.5)", "conduction_bottom_at": "zone-boundary point k = (0.5, 0, 0.5)", "valence_spin_splitting_meV": 0, "valence_spin_splitting_coefficient_α_eV_Å": 0.09, "conduction_spin_splitting_meV": 0, "conduction_spin_splitting_coefficient_α_eV_Å": 0.08}, "ground_state": {"method": "r²SCAN", "program": "dft", "energy_above_hull_meV_per_atom": 0, "magnetic_order": "none"}, "notes_on_the_results": {"notes": ["Without the coupling, the valence edge at the zone-boundary point k = (0, 1, 0.5) has three levels within 178 meV. With it, the second pair of levels there lies 125 meV lower than the first, and the third 248 meV lower. The closest fit to one threefold level has a split-off energy of 144 meV, with the reverse of the coupling's sign in p orbitals. That doesn't count as a value, since unrelated levels can fit an energy so far under their spread by chance.", "Without the coupling, the conduction edge isn't a threefold level that lies clear of the other bands, so it gets no split-off energy.", "Spins at the valence edge: the band's two branches lie within 1 meV of each other. Near the zone-boundary point k = (0, 1, 0.5) they part by 2αk, with a linear coefficient α of 0.09 eV Å along [0 0 1] and next to nothing across it. The two branches carry next to no spin.", "Spins at the conduction edge: the band's two branches lie within 1 meV of each other. Near the zone-boundary point k = (0.5, 0, 0.5) they part by 2αk, with a linear coefficient α of 0.08 eV Å roughly along [2 1 −3], 0.05 along [0 1 0], and next to nothing at right angles to both. The spins turn the opposite way to k as k goes round the point, in Dresselhaus's pattern. Their component along any one axis makes up at most 70% of their squared length, with each direction of k weighted by its splitting squared. The points that are equivalent to it, or nearly, have other axes, and over them all the share is 45%. Rashba's pattern makes up 13% of the spins' squared length, with the same weights."]}, "run_times": {"this_property": ["r²SCAN+SOC single point with band energies (8 atoms, 54 k-points, with a search for the band edges over many further k-points): 23 s on 16 vCPUs (AMD EPYC)."]}}